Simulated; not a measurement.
{"formula": "AgPu(SO4)2", "space_group": "C2/m", "property": "refractive index and optical absorption", "method": {"name": "r²SCAN by independent particles, moved to HSE06's gap, without excitons, local fields, phonons or spin–orbit coupling", "program": "dft", "known_error": "We have no test on magnets, and in our tests on 54 other crystals with direct gaps over 1.2 eV, it missed the refractive index measured below the gap by 3% on average."}, "notes": ["Spin–orbit coupling, which is left out, splits a partly filled f shell, and may change the gap and this spectrum markedly.", "The onsets share the error of HSE06's gap. We have no test on such magnets, and in our tests on four magnetic dioxides of actinides HSE06 missed the measured gap by 0.3 eV on average.", "Coordinates of k are in the reciprocal axes of the conventional cell.", "The remaining notes are on the crystal's structure and ground state.", "A partly filled 5f shell has several states in r²SCAN, and a calculation can end in one that is up to 0.1 eV per atom above the lowest, with another gap and another ranking of the magnetic orders. An order of the 5f electrons can distort a crystal far more here than it really does: in our tests it strained a cubic one by 3.5%.", "r²SCAN puts the filled 5f levels of plutonium too high and the empty ones too low, so the real gap may be much wider than r²SCAN's, as it was by 1.5 to 2 eV in our tests of three dioxides.", "With spin–orbit coupling a gap in r²SCAN is usually too narrow, so it needn't be nearer the real one than the gap without.", "r²SCAN can choose the wrong magnetic order, or give one to a crystal that really has none."], "caution": "Some of these results are doubtful; see the notes after them.", "structure": {"cell": {"a": 7.983, "b": 5.38, "c": 8.001, "beta": 91.5}, "sites": [["Ag", "2a", 0, 0, 0], ["Pu", "2c", 0, 0, 0.5], ["S", "4i", 0.3842, 0, 0.2541], ["O", "4i", 0.2842, 0, 0.1017], ["O", "4i", 0.2843, 0, 0.4113], ["O", "8j", 0.0071, 0.2743, 0.7354]], "relaxed_in": "r²SCAN", "starting_structure": "a calculated one from the Alexandria database"}, "values": {"refractive_index_at_long_wavelengths": 1.66, "electronic_permittivity": 2.77, "refractive_index_at_589_nm": 1.68, "refractive_index_at_589_nm_by_polarisation": {"at 5° from a": 1.66, "along b": 1.68, "nearly perpendicular to the ab plane": 1.7}, "birefringence_at_long_wavelengths": 0.033, "birefringence_at_589_nm": 0.034, "abbe_number": 65, "onset_of_direct_absorption_at_1_per_μm_eV": 4.72, "onset_above_band_gap_eV": 1.0, "onset_of_direct_absorption_at_10_per_μm_eV": 6.69, "direct_absorption_at_589_nm_per_μm": 0, "efficiency_of_an_ideal_solar_cell_0.5_μm_thick_by_direct_absorption_percent": 0.0}, "ground_state": {"method": "r²SCAN", "program": "dft", "energy_above_hull_meV_per_atom": 13, "magnetic_order": "ferromagnetic", "kind_of_order_is_decided_in_this_method": false}, "notes_on_the_results": {"notes": ["Every transition is moved up by 2.72 eV, which makes the least direct gap 3.73 eV, as in HSE06. That is also its band gap, to within 0.02 eV.", "The transition across r²SCAN's least direct gap, at the zone-boundary point k = (0.5, 0.5, −0.5), is forbidden or nearly so: its Kane energy 2|p|²/m is under 0.01 eV. No transition at that point up to 3.0 eV higher has a mean Kane energy of 1 eV.", "Direct absorption that is under 1 per μm, but can still matter in a thick piece, begins at the least direct gap of 3.73 eV.", "Some polarisation reaches 1 per μm at 3.97 eV, but from 4.15 to 4.70 eV none does, and only at 5.27 eV do they all. The first polarisation lies along b and the last along b, 0° apart. In between, the strongest absorption falls back to 0.00 per μm, at 4.35 eV.", "Up to 11 eV, the mean ε₂, smoothed by 0.1 eV, has peaks of 0.30 at 5.3 eV, 1.4 at 7.2 eV, 0.61 at 8.1 eV and 1.7 at 10.1 eV.", "The shift exceeds the gap that it corrects, so the strength of the absorption near the edge is uncertain. Where that absorption is strong, the index is uncertain too, even at long wavelengths. In a magnet one shift for all transitions is crude, and those within an ion's own shell, which colour many such crystals, are missing. With Pu, spin–orbit coupling could lower the edge by anything from almost nothing to about 1.2 eV, and no value from this spectrum is corrected for that. If p, d or f levels of Pu form a band edge, spin–orbit coupling mixes them, which can brighten a weak or forbidden transition, though not one that parity forbids, and can shrink the spread between polarisations. r²SCAN misplaces the f levels of Pu, so the transitions from or to them are unreliable.", "A weaker band lies below the main absorption, and the onset at 1 per μm may be either's.", "The remaining notes are on the crystal's structure and ground state.", "The crystal's relaxation moved far from the starting structure.", "The crystal's relaxation began in space group P-3m1 with 12 atoms in the primitive cell, and didn't keep that symmetry.", "The ground state's moments on plutonium are the spins alone, without the orbital moments that spin–orbit coupling brings. The real moments on plutonium, and their order, may be quite different, or they may vanish.", "The magnetic order is undecided, since the lowest states are too close to rank with confidence."]}, "run_times": {"this_property": ["HSE06 single point with band energies, 2 runs (12 atoms, 48 k-points, bands at 6 k-points, spin-polarised): 2.4 to 4.5 min each on 16 vCPUs (Intel Xeon).", "PBEsol+U single point, 2 runs (12 atoms, 18 k-points, spin-polarised): 9 to 40 s each on 4 vCPUs (Intel Xeon).", "PBEsol+U search for the lowest filling of the orbitals (12 atoms, 18 k-points, spin-polarised, light settings): 42 s on 4 vCPUs (Intel Xeon).", "r²SCAN single point with independent-particle optics, 2 runs (12 atoms, 240 k-points, spin-polarised): 27 s (1 k-point for the optics, 29 empty bands) and 3.3 min (49 empty bands, k·p interpolation between the k-points) on 16 vCPUs.", "Together these used 2.9 vCPU-hours."]}}